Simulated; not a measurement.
{"material": "amorphous SiO₂/largely crystalline HfO₂ with an oxide layer of 75% Mo and 25% Sc", "family": "dipole layers between amorphous silica and largely crystalline hafnia", "design": {"dopant": "Sc", "codopant": "Mo", "share": 75}, "added_cations_1e14_per_cm2": {"Mo": 5.44, "Sc": 1.81}, "method": "Learned potentials made this structure. NEP89 quenched the two films, and PET-MAD relaxed them, and then, with every mass set to 25 u, melted the middle of the stack at 5000 K, held it at 3200 K for 4.5 ps, cooled it to 1400 K in 9 ps and then to 100 K, and relaxed it. r²SCAN at 500 eV (PAW, Γ point, dipole correction) then relaxed it for up to 12 steps, towards 0.12 eV/Å. Atoms tagged 0 stayed where the potentials put them, and those tagged 2 moved as one body. The undoped stacks' and crystalline oxides' values were calculated beforehand in the DFT code, with the same PAW files. A threshold shift is the vacuum step of a blank, which is the same stack with a layer of HfO₂, less this stack's.", "check_against_measurements": "This method missed its check: for six elements, differences between mean shifts were 0.32 V off, where 0.25 was allowed and predicting no change gives 0.44. That supports a large change's direction, and not its size. The other quantities are unchecked. No measured shift was compared for Mo. Measured with Sc alone, in other stacks: −0.05 V for a whole film of its oxide, with fixed charge taken out (Adachi et al., ECS Transactions 11(4), 157, 2007).", "limits": "There is no silicon channel, gate metal or fixed charge, and the layer was put at the interface by hand. The potentials have no explicit long-range electrostatics. PET-MAD's energies favour large dipoles more than r²SCAN's do, so it probably exaggerates differences between layers. The slab's free faces can set its gap. The melt's height is fixed by an assumed volume for each oxide, which the added thickness mostly repeats.", "note": "This is one small glass. Its step scatters from glass to glass by 0.6 to 1.2 V, depending on the layer, so only the mean of many is a prediction. A state's shares are as the DFT code divides it among the atoms, and another division would give other shares.", "zero_of_the_shifts": "The blank only adds HfO₂ to HfO₂, which should shift nothing, yet its vacuum step lies 0.26 ± 0.05 V from that of the stack with no layer, for an unknown cause. So the zero of these shifts is unsure by about that much, and those from the blank were mostly more negative than the measured ones. This layer's mean shift is negative from the blank and positive from the stack with no layer, so the calculation doesn't show which way it moves a threshold.", "threshold_shift_of_all_cells_V": {"mean": -0.142, "standard_error": 0.07, "cells": 127, "mean_from_the_stack_with_no_layer": 0.121}, "r2SCAN": {"vacuum_step_hafnia_less_silica_eV": -0.664, "slab_gap_eV": 3.312, "highest_filled_state_shares": {"O": 0.95, "Si": 0.0, "Hf": 0.05, "Sc": 0.0, "Mo": 0.0}, "lowest_empty_state_shares": {"O": 0.36, "Si": 0.0, "Hf": 0.02, "Sc": 0.08, "Mo": 0.54}, "threshold_shift_V": -0.687, "largest_force_left_eV_per_angstrom": 0.253, "dopants": {"Mo": {"effective_coordination_number": 3.9, "oxygen_bond_angstrom": 1.782, "share_of_its_oxygens_on_Si": 0.0, "share_of_its_oxygens_on_Hf": 0.5}, "Sc": {"effective_coordination_number": 5.16, "oxygen_bond_angstrom": 2.055, "share_of_its_oxygens_on_Si": 0.09, "share_of_its_oxygens_on_Hf": 0.36}}, "Si_O_Si_bridges": 48, "oxygens_on_one_Si": 0, "O_O_bonds": 0}, "structure_from_the_learned_potentials": {"cell_angstrom": [10.5, 10.5, 30.0], "elements": "O O O O Si O O Si O Si O Si O O O O O Si Si O O Si Si Si O Si O O O Si O O O Si Si O O O Si O Si O O Si O Si O O Si O O O O O Si O O O O O O Si O Si Si O O O Si O O Si O O Hf O O O O O Hf O Hf Hf O O O Hf Hf O Hf Hf O O Hf Hf O O O O O O O O O Hf O O Hf Hf O O O O O O O Hf O O O Hf Hf Hf O Hf Hf O O O Hf O O O Hf O O O Hf O Hf O Hf O Sc O O O O O Mo O Mo O Mo O O O O O O O O O O Mo O Sc O Mo O O Mo", "tags": "11101010110011101010101001111111010100000111000000000001100111001111000111221212221211212222211111112212122121221211212111211122221221122111212211111111111111111111111111111", "positions_angstrom": [[2.361, 5.883, 11.402], [7.68, 8.394, 9.496], [9.822, 2.455, 11.914], [5.884, 2.443, 5.441], [0.702, 1.775, 11.447], [0.564, 1.267, 5.356], [7.199, 1.77, 11.9], [8.22, 1.629, 8.241], [8.659, 6.035, 9.417], [3.604, 5.363, 10.464], [4.979, 0.571, 7.207], [3.121, 4.092, 7.624], [6.474, 9.68, 11.578], [0.463, 9.442, 9.603], [0.687, 0.177, 11.992], [8.508, 2.124, 5.202], [7.738, 7.06, 11.674], [9.2, 8.319, 5.818], [1.416, 8.302, 8.919], [8.0, 7.351, 5.212], [5.755, 0.947, 9.775], [5.835, 0.018, 8.46], [7.639, 8.607, 11.104], [1.862, 1.843, 8.718], [3.276, 1.653, 5.572], [4.303, 7.816, 9.01], [8.472, 2.152, 9.725], [3.114, 4.955, 8.983], [4.217, 8.97, 16.731], [0.944, 6.614, 11.162], [7.999, 4.297, 11.327], [0.855, 6.92, 9.564], [7.012, 6.582, 7.489], [8.59, 5.785, 11.032], [3.934, 6.487, 6.111], [2.918, 8.529, 9.472], [9.583, 1.3, 7.438], [5.411, 6.386, 5.417], [4.66, 1.943, 6.391], [0.157, 7.94, 5.169], [6.974, 6.236, 5.888], [9.028, 9.371, 11.501], [3.196, 1.924, 9.671], [8.355, 2.705, 11.238], [1.915, 0.639, 7.627], [9.534, 1.0, 5.834], [1.792, 3.168, 7.756], [2.84, 7.321, 5.252], [8.152, 7.243, 8.45], [7.395, 0.229, 8.053], [2.162, 9.77, 5.366], [4.149, 7.168, 7.553], [7.429, 4.682, 5.57], [3.195, 5.057, 6.336], [1.643, 8.293, 5.749], [4.6, 1.396, 11.924], [4.611, 6.645, 10.144], [9.048, 9.944, 5.567], [7.467, 2.858, 7.483], [10.132, 5.785, 11.588], [4.143, 3.976, 11.154], [6.023, 0.779, 11.361], [4.41, 3.12, 7.48], [1.981, 0.748, 5.981], [3.558, 2.432, 11.19], [0.68, 1.733, 9.82], [5.351, 9.027, 8.835], [2.096, 2.424, 11.955], [7.337, 3.072, 5.875], [9.196, 7.953, 7.421], [1.437, 8.235, 7.346], [0.094, 9.385, 11.166], [1.537, 0.955, 14.636], [0.5, 8.907, 21.06], [2.212, 0.522, 24.403], [0.459, 6.921, 24.827], [9.091, 3.345, 19.124], [2.215, 9.769, 22.819], [7.382, 8.605, 21.28], [5.713, 9.776, 22.815], [9.211, 0.524, 24.401], [5.712, 7.249, 23.016], [9.015, 9.792, 20.78], [5.712, 0.526, 24.4], [7.76, 5.647, 17.255], [7.296, 0.537, 20.647], [5.712, 1.999, 23.01], [7.616, 1.911, 19.172], [7.463, 8.363, 23.299], [7.463, 4.481, 24.772], [5.712, 5.776, 24.404], [0.464, 3.109, 23.301], [3.963, 4.48, 24.776], [9.594, 0.945, 19.846], [7.519, 6.954, 18.896], [0.395, 2.293, 19.173], [0.485, 6.04, 20.972], [4.022, 5.81, 20.697], [7.447, 5.855, 20.66], [1.87, 1.074, 19.858], [0.462, 4.479, 24.772], [9.213, 7.244, 23.006], [0.463, 3.416, 21.065], [7.465, 6.923, 24.826], [5.78, 8.137, 19.21], [7.463, 3.113, 23.298], [2.212, 7.242, 23.013], [5.955, 0.214, 18.507], [3.961, 8.361, 23.303], [9.204, 4.72, 20.676], [7.462, 9.731, 24.774], [0.461, 9.728, 24.77], [7.549, 3.366, 21.177], [2.212, 1.992, 23.011], [5.748, 2.807, 19.542], [4.174, 0.515, 20.518], [3.96, 6.922, 24.831], [5.788, 4.522, 20.681], [9.213, 1.995, 23.011], [4.3, 3.809, 17.622], [3.823, 3.349, 21.135], [2.151, 4.793, 20.689], [3.962, 3.112, 23.301], [3.952, 7.175, 19.229], [9.449, 5.946, 19.018], [2.405, 9.853, 20.697], [2.212, 5.772, 24.404], [5.712, 4.527, 22.817], [3.961, 1.672, 24.827], [3.963, 9.73, 24.776], [3.766, 2.179, 19.377], [7.461, 1.673, 24.824], [9.21, 9.772, 22.816], [4.504, 7.264, 14.381], [5.762, 9.696, 20.584], [9.213, 4.522, 22.815], [0.462, 1.67, 24.83], [3.57, 1.186, 17.535], [0.455, 7.408, 19.386], [4.009, 8.542, 21.151], [9.212, 5.775, 24.398], [9.63, 9.812, 15.165], [0.463, 8.358, 23.298], [2.214, 4.521, 22.82], [0.812, 9.764, 14.141], [2.421, 3.413, 15.718], [2.268, 6.028, 15.433], [9.044, 8.313, 19.467], [10.237, 3.086, 14.694], [0.829, 8.112, 11.912], [4.898, 0.089, 17.028], [0.193, 7.143, 17.223], [5.984, 4.379, 17.15], [0.331, 4.406, 17.047], [0.992, 2.4, 15.597], [5.678, 0.657, 15.643], [0.076, 9.567, 17.846], [0.459, 1.764, 17.226], [5.81, 5.564, 18.791], [2.148, 8.695, 14.977], [2.349, 8.505, 19.202], [9.494, 5.937, 15.105], [6.998, 2.946, 17.284], [2.164, 3.492, 19.028], [3.873, 6.563, 17.26], [3.333, 7.43, 15.576], [2.071, 6.014, 18.989], [2.517, 4.877, 17.194], [8.32, 0.664, 17.544], [9.134, 9.712, 16.926], [7.995, 8.357, 17.155], [5.794, 4.791, 15.534], [9.664, 5.745, 16.771]]}, "structure_after_r2SCAN": {"cell_angstrom": [10.5, 10.5, 30.0], "elements": "O O O O Si O O Si O Si O Si O O O O O Si Si O O Si Si Si O Si O O O Si O O O Si Si O O O Si O Si O O Si O Si O O Si O O O O O Si O O O O O O Si O Si Si O O O Si O O Si O O Hf O O O O O Hf O Hf Hf O O O Hf Hf O Hf Hf O O Hf Hf O O O O O O O O O Hf O O Hf Hf O O O O O O O Hf O O O Hf Hf Hf O Hf Hf O O O Hf O O O Hf O O O Hf O Hf O Hf O Sc O O O O O Mo O Mo O Mo O O O O O O O O O O Mo O Sc O Mo O O Mo", "tags": "11101010110011101010101001111111010100000111000000000001100111001111000111221212221211212222211111112212122121221211212111211122221221122111212211111111111111111111111111111", "positions_angstrom": [[2.402, 5.858, 11.382], [7.677, 8.387, 9.495], [9.842, 2.456, 11.898], [5.884, 2.443, 5.441], [0.744, 1.778, 11.491], [0.564, 1.267, 5.356], [7.224, 1.767, 11.892], [8.22, 1.629, 8.241], [8.682, 6.039, 9.401], [3.65, 5.344, 10.444], [4.979, 0.571, 7.207], [3.121, 4.092, 7.624], [6.501, 9.671, 11.57], [0.456, 9.411, 9.589], [0.792, 0.168, 11.927], [8.508, 2.124, 5.202], [7.763, 7.045, 11.662], [9.2, 8.319, 5.818], [1.426, 8.291, 8.918], [8.0, 7.351, 5.212], [5.779, 0.939, 9.777], [5.835, 0.018, 8.46], [7.663, 8.594, 11.109], [1.862, 1.843, 8.718], [3.276, 1.653, 5.572], [4.314, 7.811, 9.01], [8.481, 2.143, 9.718], [3.119, 4.962, 8.971], [5.244, 8.22, 16.002], [0.988, 6.579, 11.12], [8.035, 4.291, 11.292], [0.888, 6.89, 9.533], [7.012, 6.582, 7.489], [8.612, 5.78, 11.018], [3.934, 6.487, 6.111], [2.926, 8.516, 9.483], [9.583, 1.3, 7.438], [5.411, 6.386, 5.417], [4.66, 1.943, 6.391], [0.157, 7.94, 5.169], [6.974, 6.236, 5.888], [9.065, 9.334, 11.491], [3.23, 1.903, 9.628], [8.381, 2.697, 11.234], [1.915, 0.639, 7.627], [9.534, 1.0, 5.834], [1.792, 3.168, 7.756], [2.84, 7.321, 5.252], [8.152, 7.243, 8.45], [7.395, 0.229, 8.053], [2.162, 9.77, 5.366], [4.149, 7.168, 7.553], [7.429, 4.682, 5.57], [3.195, 5.057, 6.336], [1.643, 8.293, 5.749], [4.619, 1.372, 11.9], [4.644, 6.634, 10.125], [9.048, 9.944, 5.567], [7.467, 2.858, 7.483], [10.157, 5.807, 11.561], [4.214, 3.954, 11.085], [6.055, 0.77, 11.366], [4.41, 3.12, 7.48], [1.981, 0.748, 5.981], [3.606, 2.419, 11.144], [0.705, 1.754, 9.837], [5.348, 9.027, 8.82], [2.159, 2.457, 11.9], [7.337, 3.072, 5.875], [9.196, 7.953, 7.421], [1.437, 8.235, 7.346], [0.121, 9.408, 11.164], [2.76, 0.08, 14.18], [1.633, 8.181, 20.373], [3.372, -0.185, 23.756], [1.619, 6.214, 24.18], [10.3, 2.699, 18.495], [3.375, 9.062, 22.172], [8.559, 7.876, 20.625], [6.872, 9.069, 22.168], [10.371, -0.184, 23.754], [6.872, 6.542, 22.369], [10.16, 9.095, 20.129], [6.872, -0.181, 23.752], [8.934, 4.72, 16.652], [8.418, -0.214, 19.967], [6.872, 1.292, 22.362], [8.82, 1.276, 18.659], [8.623, 7.656, 22.652], [8.622, 3.774, 24.125], [6.871, 5.068, 23.757], [1.623, 2.402, 22.654], [5.123, 3.773, 24.129], [10.745, 0.349, 19.405], [8.621, 6.175, 18.182], [1.578, 1.593, 18.623], [1.643, 5.36, 20.302], [5.184, 5.09, 20.014], [8.596, 5.116, 19.999], [3.042, 0.382, 19.302], [1.622, 3.772, 24.125], [10.372, 6.537, 22.359], [1.64, 2.742, 20.447], [8.625, 6.216, 24.179], [6.932, 7.374, 18.553], [8.623, 2.406, 22.651], [3.372, 6.534, 22.366], [6.931, -0.576, 17.819], [5.121, 7.654, 22.656], [10.392, 4.076, 20.037], [8.622, 9.024, 24.127], [1.62, 9.021, 24.123], [8.73, 2.626, 20.51], [3.372, 1.285, 22.364], [6.906, 2.096, 18.924], [5.334, -0.222, 19.899], [5.12, 6.214, 24.184], [6.934, 3.811, 20.037], [10.373, 1.288, 22.364], [5.472, 3.008, 16.969], [4.977, 2.635, 20.488], [3.301, 4.108, 20.046], [5.121, 2.405, 22.654], [5.109, 6.436, 18.527], [10.599, 5.327, 18.366], [3.571, 9.127, 20.063], [3.371, 5.065, 23.757], [6.871, 3.82, 22.17], [5.121, 0.965, 24.18], [5.123, 9.023, 24.129], [4.927, 1.434, 18.754], [8.621, 0.966, 24.178], [10.369, 9.065, 22.169], [5.66, 6.414, 13.696], [6.907, 8.934, 19.926], [10.373, 3.814, 22.168], [1.622, 0.963, 24.183], [4.564, 0.447, 16.92], [1.643, 6.768, 18.648], [5.174, 7.813, 20.518], [10.372, 5.068, 23.751], [10.808, 9.006, 14.938], [1.623, 7.651, 22.651], [3.374, 3.814, 22.173], [1.823, 8.969, 13.715], [3.512, 2.623, 15.095], [3.437, 5.202, 14.788], [10.104, 7.735, 18.656], [11.329, 2.081, 14.135], [0.94, 8.11, 11.86], [5.884, -0.64, 16.354], [1.319, 6.45, 16.508], [7.197, 3.504, 16.539], [1.481, 3.68, 16.416], [2.142, 1.532, 15.066], [6.66, -0.001, 14.994], [1.421, 8.778, 17.502], [1.568, 0.992, 16.696], [6.96, 4.788, 18.11], [3.272, 7.814, 14.17], [3.577, 7.793, 18.555], [10.593, 5.098, 14.472], [8.21, 2.056, 16.708], [3.33, 2.79, 18.396], [5.039, 5.792, 16.577], [4.478, 6.626, 14.874], [3.203, 5.312, 18.314], [3.696, 4.102, 16.564], [9.481, -0.348, 17.211], [10.353, 8.726, 16.679], [9.136, 7.365, 16.466], [7.034, 3.875, 14.913], [10.805, 4.986, 16.137]]}, "run_times": ["melt and quench of 2 cells with the learned potential PET-MAD, 64 runs (173 atoms): 3,276 to 6,754 s each on 4 vCPUs (AMD EPYC).", "r²SCAN relaxation, 128 runs (173 atoms): 110 to 1,056 s each on 16 vCPUs (AMD EPYC, Intel Xeon).", "HSE06 single point, 4 runs (173 atoms): 512 to 878 s each on 16 vCPUs (AMD EPYC, Intel Xeon)."]}